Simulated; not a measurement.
{"formula": "MgTeCl6", "space_group": "C2/m", "property": "refractive index and optical absorption", "method": {"name": "r²SCAN with spin–orbit coupling, by independent particles, with the shift that would give HSE06's gap without the coupling, and without excitons, local fields or phonons", "program": "dft", "known_error": "In our tests it missed 15 measured gaps of compounds of Tl, Pb or Bi by 0.4 eV on average, mostly too low, and eight refractive indices were 4% too high."}, "notes": ["Each transition is smeared by 0.1 eV, which limits how well an onset is placed.", "Local fields would lower the index and the absorption most for light polarised perpendicular to its layers. In our tests on four layered semiconductors, that index less the one within the layers was 0.2 to 0.6 too high, so a large birefringence may be half the real one, and a small one many times too small or of the wrong sign.", "The onsets share the error of HSE06's gap. In our tests on 150 semiconductors to which it gave 1 to 4 eV, HSE06 missed the measured gap by 0.3 eV on average, and was up to about 1 eV too narrow in ionic ones.", "The remaining notes are on the crystal's structure and ground state.", "The gap of a halide in r²SCAN+rVV10 is typically 25 to 35% too narrow, by our tests.", "With spin–orbit coupling a gap in r²SCAN+rVV10 is usually too narrow, so it needn't be nearer the real one than the gap without."], "values": {"refractive_index_at_long_wavelengths": 2.14, "electronic_permittivity": 4.6, "refractive_index_at_589_nm": 2.28, "refractive_index_at_589_nm_by_polarisation": {"along b": 2.21, "at 32° from a": 2.31, "at 50° from c": 2.32}, "birefringence_at_long_wavelengths": 0.096, "birefringence_at_589_nm": 0.105, "abbe_number": 10, "onset_of_direct_absorption_at_1_per_μm_eV": 3.38, "onset_above_band_gap_eV": 0.27, "onset_of_direct_absorption_at_10_per_μm_eV": 3.45, "direct_absorption_at_589_nm_per_μm": 0, "efficiency_of_an_ideal_solar_cell_0.5_μm_thick_by_direct_absorption_percent": 1.7}, "structure": {"cell": {"a": 6.277, "b": 10.897, "c": 6.277, "beta": 108.41}, "sites": [["Mg", "2a", 0, 0, 0], ["Te", "2d", 0, 0.5, 0.5], ["Cl", "4i", 0.2526, 0, 0.7482], ["Cl", "8j", 0.2419, 0.159, 0.2422]], "relaxed_in": "r²SCAN+rVV10", "starting_structure": "a calculated one from the Alexandria database"}, "ground_state": {"method": "r²SCAN+rVV10", "program": "dft", "energy_above_hull_meV_per_atom": 79, "magnetic_order": "none"}, "notes_on_the_results": {"notes": ["Every transition is moved up by 0.52 eV, which without the coupling would make the least direct gap 3.69 eV, as in HSE06. The coupling narrows r²SCAN's least direct gap by 0.32 eV, to 2.85 eV, which the shift makes 3.38 eV. It narrows r²SCAN's band gap by 0.13 eV, and the same change turns the 3.23 eV in HSE06 into 3.11 eV.", "Up to 10 eV, the mean ε₂, smoothed by 0.1 eV, has peaks of 6.0 at 3.6 eV, 7.5 at 4.3 eV and 5.8 at 6.2 eV.", "Sunlight (AM1.5G) offers 1.3 mA/cm² above the band gap of 3.11 eV, of which a film 500 nm thick on a mirror, with no reflection at its front, absorbs 0.7 by direct transitions. With only the radiative loss of a perfect absorber with that gap, a film's efficiency would be 1.7%.", "Without the coupling, by the same functional and shift, absorption would reach 1 per μm at 3.69 eV, which is 0.46 eV above its band gap of 3.23 eV; the index at 589 nm would be 2.27; the Abbe number would be 11.1; a film's efficiency would be 0.5%."]}, "run_times": {"this_property": ["r²SCAN single point, 2 runs (8 atoms): 8 s (45 k-points) and 13 s (192 k-points) on 4 vCPUs (Intel Xeon).", "r²SCAN single point with band energies, 2 runs (8 atoms, 45 k-points): 11 s (bands at 40 k-points) and 15 s (bands at 119 k-points) on 4 vCPUs (Intel Xeon).", "HSE06 single point with band energies (8 atoms, 45 k-points, bands at 7 k-points): 21 s on 16 vCPUs (Intel Xeon).", "r²SCAN+SOC single point with band energies (8 atoms, 45 k-points, with a search for the band edges over many further k-points): 12 s on 16 vCPUs (Intel Xeon).", "r²SCAN+SOC single point with independent-particle optics (8 atoms, 100 k-points, 2,700-point k-mesh for the optics, 144 bands): 7.6 min on 16 vCPUs (Intel Xeon).", "r²SCAN single point with independent-particle optics (8 atoms, 100 k-points, 2,700-point k-mesh for the optics, 72 bands): 68 s on 16 vCPUs (Intel Xeon).", "r²SCAN single point with independent-particle optics (8 atoms, 100 k-points, 72 bands, k·p interpolation between the k-points): 52 s on 4 vCPUs (Intel Xeon).", "Together these used 2.6 vCPU-hours."]}}